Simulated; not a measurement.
{"formula": "Pr5Si2O8(SeO3)3F", "space_group": "P-1", "property": "point defect", "of": {"defect": "interstitial H"}, "method": {"name": "HSE06 supercell at one k-point, with the atoms held where r²SCAN left them after a search in PBEsol, and corrected for its size", "program": "VASP 6.6.1, with our DFT code for the band gap and the permittivities, and pydefect 0.10.1 for the correction"}, "notes": ["Charges from +1 to −1 were calculated, in a supercell of 112 atoms whose images lie 9.9 Å apart. There, at one mean-value k-point, away from Γ, VASP relaxed eleven defect structures with PBEsol, and then, with r²SCAN, the best at each charge that the defect held. A relaxation stops, often at its first step in the second functional, once it is predicted to gain under 4 meV more in the first or 8 meV in the second, and that gain is counted. One that runs out of steps may have up to 50 meV left. The size correction (after Kumagai and Oba) uses a static permittivity of 10.9 to 17.3 by axis.", "Only its likeliest places were calculated, so a lower one may have been missed. Only the nearest neighbours are listed, so longer bonds may be left out.", "The remaining notes are on the crystal's structure and ground state.", "Pr is calculated as trivalent, with its 4f electrons held in the core, so their moment and levels are left out. Its PAW file is pslibrary's, regenerated with an added f projector that was set by agreement with VASP.", "Pr's filled 4f level can really lie above the anions' bands, and narrow the gap greatly.", "The gap in r²SCAN is usually too narrow, unless a real 4f level lies inside it."], "caution": "Some of these results are doubtful; see the notes after them.", "structure": {"cell": {"a": 7.059, "b": 9.865, "c": 12.927, "alpha": 70.55, "beta": 76.87, "gamma": 69.47}, "sites": [["Pr", "2i", 0.0951, 0.1365, 0.3961], ["Pr", "2i", 0.298, 0.9738, 0.7365], ["Pr", "2i", 0.2983, 0.4185, 0.6228], ["Pr", "2i", 0.3107, 0.9197, 0.1441], ["Pr", "2i", 0.3524, 0.4701, 0.2605], ["Si", "2i", 0.1183, 0.7229, 0.3832], ["Si", "2i", 0.4779, 0.7941, 0.5287], ["Se", "2i", 0.0836, 0.6273, 0.8386], ["Se", "2i", 0.0869, 0.226, 0.8924], ["Se", "2i", 0.464, 0.2932, 0.0264], ["O", "2i", 0.0214, 0.9053, 0.3448], ["O", "2i", 0.0227, 0.0852, 0.8733], ["O", "2i", 0.0296, 0.6277, 0.3326], ["O", "2i", 0.0896, 0.6615, 0.5178], ["O", "2i", 0.0944, 0.8019, 0.7617], ["O", "2i", 0.0961, 0.3772, 0.2289], ["O", "2i", 0.143, 0.1614, 0.0221], ["O", "2i", 0.2456, 0.905, 0.526], ["O", "2i", 0.293, 0.5151, 0.78], ["O", "2i", 0.3224, 0.1947, 0.8112], ["O", "2i", 0.3542, 0.6904, 0.3185], ["O", "2i", 0.3626, 0.6732, 0.0881], ["O", "2i", 0.3778, 0.1703, 0.587], ["O", "2i", 0.4284, 0.1968, 0.3692], ["O", "2i", 0.4388, 0.692, 0.8711], ["O", "2i", 0.4537, 0.8987, 0.9499], ["O", "2i", 0.4916, 0.3879, 0.4418], ["F", "2i", 0.3468, 0.0482, 0.2565]], "relaxed_in": "r²SCAN", "starting_structure": "a calculated one from the Materials Project"}, "values": {"host_band_gap_eV": 5.58, "stable_charges": [1, -1], "transition_levels": [{"charges": "+1/-1", "above_valence_band_eV": 3.62, "below_conduction_band_eV": 1.96}]}, "ground_state": {"method": "r²SCAN", "program": "our DFT code", "energy_above_hull_meV_per_atom": 0, "magnetic_order_without_4f_moments": "none"}, "notes_on_the_results": {"notes": ["VASP then ran HSE06 on three of the defect's structures and on the perfect cell, with the atoms held. Those are the states that were stable in r²SCAN or might become so, and the hybrid hasn't tested any other charge. The valence-band top is the perfect cell's highest level, moved by r²SCAN's step from its k-point to the true top, and the gap of 5.6 eV is HSE06's by our DFT code. The 4f electrons of Pr are held in the core, so any band edge, level or trapping that they would bring is left out.", "As the Fermi level rises through the gap, the defect's charge goes from +1 to −1. (+1/−1) lies 3.62 eV above the valence-band top and 1.96 eV below the conduction-band bottom. It takes more than one electron at once (negative U), and there the charge 0 lies 0.53 eV higher.", "Counting from the valence-band top, the study from r²SCAN's energies, in the same gap, has (+1/0) at 3.55 eV; (0/−1) at 3.58 eV. That study's energy at a charge of 0 isn't plain r²SCAN's, whose self-interaction tends to spread a carrier. The trapped electron's energy is taken from its orbital, as calculated in the same structure without that carrier.", "At a charge of +1, it has 1 O at 1.01 Å. At a charge of −1, it has 1 Se at 1.61 Å.", "With self-interaction taken out, the study in r²SCAN traps an electron 2.03 eV from the conduction-band bottom, at a charge of 0. Methods can differ by half an eV or more on such a carrier, even on one structure.", "HSE06 often makes so wide a gap too narrow, by a few tenths of an eV or, in the widest, by over 2 eV, so levels may lie further from one edge or both than is given, and one just inside the true gap may be missed."], "on_the_method": {"known_error": "This sort of defect wasn't checked systematically, but donors' levels deeper than 0.1 eV were 0.3 eV from measured ones on average, and anion vacancies' 0.5 eV."}}, "run_times": {"this_property": ["Our DFT code, r²SCAN single point (56 atoms, 18 k-points): 17 s on 16 vCPUs (AMD EPYC).", "Our DFT code, HSE06 single point with band energies (56 atoms, 8 k-points, bands at 5 k-points): 8.6 min on 32 vCPUs (AMD EPYC).", "Our DFT code, r²SCAN single point with band energies (56 atoms, 24 k-points, bands at 4 k-points): 16 s on 16 vCPUs (AMD EPYC).", "Our DFT code, r²SCAN DFPT Γ-point phonons, permittivity and Born charges with their ground state (56 atoms, 18 k-points, 32-point k-mesh for the field's response in a reduced basis): 3.9 h on 16 vCPUs (AMD EPYC).", "pydefect, finite-size charge corrections, 18 runs: 2 to 8 s each on 4 vCPUs (AMD EPYC), summing to 57 s.", "Its runs, timed or not, include those on the perfect crystal, and the semilocal search for the defect's structures."]}}